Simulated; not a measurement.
{"formula": "AgCuIn2Te4", "space_group": "I-4", "property": "electric field gradients and quadrupole couplings", "method": {"name": "r²SCAN+rVV10", "program": "dft", "known_error": "In our tests on 74 crystals, 83 quadrupole couplings of various elements lay typically 10% from the measured ones, and within 25% four times in five, though small ones can be far off."}, "notes": ["The gradients are for atoms at rest. Vzz is the tensor's principal value of largest size. A coupling is the size of eQVzz/h, for the isotope's tabulated quadrupole moment Q (Stone, IAEA, INDC(NDS)-0833, 2021). A site's number counts its element's sites in the structure's order.", "Spin–orbit coupling is left out, which can move the gradients at and beside In and Te. In our tests it moved some heavy elements' by next to nothing, and Bi's in Bi₂Se₃ by over half.", "The remaining notes are on the crystal's structure and ground state.", "The ground state's two gaps alone don't show whether spin–orbit coupling has inverted the bands.", "r²SCAN+rVV10 puts Cu's and Ag's filled d levels too high, so such a compound's gap is typically 0.6 to 1.1 eV too narrow, and can close.", "With spin–orbit coupling a gap in r²SCAN+rVV10 is usually too narrow, unless the bands are inverted, so it needn't be nearer the real one than the gap without."], "values": {"sites": {"Ag": {"Vzz_1e21_V_per_m2": -0.45, "asymmetry": 0.0}, "Cu": {"Vzz_1e21_V_per_m2": 0.56, "asymmetry": 0.0, "Vzz_axis": "along c", "isotope": "63Cu", "quadrupole_coupling_size_MHz": 2.98, "highest_NQR_line_MHz": 1.49}, "In1": {"Vzz_1e21_V_per_m2": -1.8, "asymmetry": 0.0, "isotope": "115In", "quadrupole_coupling_size_MHz": 33.6, "highest_NQR_line_MHz": 5.6}, "In2": {"Vzz_1e21_V_per_m2": 2.12, "asymmetry": 0.0, "isotope": "115In", "quadrupole_coupling_size_MHz": 39.5, "highest_NQR_line_MHz": 6.58}, "Te": {"Vzz_1e21_V_per_m2": -25.0, "asymmetry": 0.65}}}, "structure": {"cell": {"a": 6.317, "c": 12.662}, "sites": [["Ag", "2a", 0, 0, 0], ["Cu", "2c", 0, 0.5, 0.25], ["In", "2b", 0, 0, 0.5], ["In", "2d", 0, 0.5, 0.75], ["Te", "8g", 0.2303, 0.2637, 0.1309]], "relaxed_in": "r²SCAN+rVV10", "starting_structure": "a calculated one from the Materials Project"}, "ground_state": {"method": "r²SCAN+rVV10", "program": "dft", "energy_above_hull_meV_per_atom": 3, "magnetic_order": "none"}, "notes_on_the_results": {"notes": ["By Löwdin's projections, Cu's d orbitals hold 9.84 electrons, and dxy + dx²−y² − (dxz + dyz)/2 − dz² is +0.01, with z along the axis of Vzz. These counts move charge from anions to cations, so they compare only between sites with like neighbours, and to about 0.03 electron. A positive imbalance makes Vzz more positive, but uneven p orbitals, which aren't counted, often outweigh it."]}, "run_times": {"this_property": ["r²SCAN+rVV10 single point with electric field gradients (8 atoms, 144 k-points): 38 s on 4 vCPUs (AMD EPYC).", "r²SCAN+rVV10 single point (8 atoms, 144 k-points): 70 s on 4 vCPUs (Intel Xeon).", "Together these used 7.2 vCPU-minutes."]}}